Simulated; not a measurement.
{"material": "amorphous SiO₂/largely crystalline HfO₂ with an oxide layer of Tl, at 3.6×10¹⁴ cations/cm²", "family": "thinner and thicker dipole layers between amorphous silica and largely crystalline hafnia", "design": {"dopant": "Tl", "codopant": null, "share": 50, "cations": 4}, "added_cations_1e14_per_cm2": {"Tl": 3.63}, "method": "Learned potentials made this structure. NEP89 quenched the two films, and PET-MAD relaxed them, and then, with every mass set to 25 u, melted the middle of the stack at 5000 K, held it at 3200 K for 4.5 ps, cooled it to 1400 K in 9 ps and then to 100 K, and relaxed it. r²SCAN at 500 eV (PAW, Γ point, dipole correction) then relaxed it for up to 12 steps, towards 0.12 eV/Å. Atoms tagged 0 stayed where the potentials put them, and those tagged 2 moved as one body. The undoped stacks' and crystalline oxides' values were calculated beforehand in the DFT code, with the same PAW files. A threshold shift is the vacuum step of a blank, which is the same stack with a layer of HfO₂, less this stack's. The blank's layer has as many cations as this one. What HSE06 adds to the blank is taken from a blank with eight. No cell was tested for whether bonds still join the silica to the hafnia.", "check_against_measurements": "At this dose the method failed its check. With La, Al and Y, mean shifts from the blank were 0.165 V off, where predicting no shift gives 0.166, though the three came out in the measured order. From the stack with no layer, which wasn't the check's zero, they were 0.05 V off. The measured values were interpolated or scaled from other doses, and the other elements and quantities are unchecked at this one. No measured shift was compared for Tl.", "limits": "There is no silicon channel, gate metal or fixed charge, and the layer was put at the interface by hand. The potentials have no explicit long-range electrostatics. PET-MAD's energies favour large dipoles more than r²SCAN's do, so it probably exaggerates differences between layers. The slab's free faces can set its gap. The melt's height is fixed by an assumed volume for each oxide, which the added thickness mostly repeats.", "note": "This is one small glass. Its step scatters from glass to glass by 0.6 to 1.2 V, depending on the layer, so only the mean of many is a prediction. A state's shares are as the DFT code divides it among the atoms, and another division would give other shares.", "zero_of_the_shifts": "The blank only adds HfO₂ to HfO₂, which should shift nothing, yet its vacuum step lies 0.21 ± 0.05 V from that of the stack with no layer, for an unknown cause. So the zero of these shifts is unsure by about that much, and those from the blank were mostly more negative than the measured ones.", "threshold_shift_of_all_cells_V": {"mean": -0.675, "standard_error": 0.078, "cells": 127, "mean_from_the_stack_with_no_layer": -0.463}, "r2SCAN": {"vacuum_step_hafnia_less_silica_eV": -0.185, "slab_gap_eV": 3.145, "highest_filled_state_shares": {"O": 0.59, "Si": 0.0, "Hf": 0.02, "Tl": 0.39}, "lowest_empty_state_shares": {"O": 0.41, "Si": 0.01, "Hf": 0.18, "Tl": 0.41}, "threshold_shift_V": -1.064, "largest_force_left_eV_per_angstrom": 0.093, "dopants": {"Tl": {"effective_coordination_number": 3.04, "oxygen_bond_angstrom": 2.573, "share_of_its_oxygens_on_Si": 0.46, "share_of_its_oxygens_on_Hf": 0.62}}, "Si_O_Si_bridges": 48, "oxygens_on_one_Si": 1, "O_O_bonds": 0}, "structure_from_the_learned_potentials": {"cell_angstrom": [10.5, 10.5, 28.0], "elements": "O O O O O O O O O O Si O O Si O Si O Si Si Si O O Si O Si Si O O O O O O O O O Si Si Si Si O O O O Si Si Si Si O O O O O O Si O Si Si Si O Si Si O O O Si O O O O O O O Hf O O Hf O O O Hf Hf O Hf O Hf Hf Hf Hf O Hf O O Hf O O O Hf Hf Hf O O O O O O O O O O O O Hf Hf O Hf Hf O O O Hf O O Hf O O O O O Hf O O O O O O Hf O O Hf O O O O Hf Tl O Tl Tl O Tl", "tags": "000000101001100110010111001110000001011111110011010100101011101010111111111211222211112211212122112222211112221211221211111121212122122122112222111111", "positions_angstrom": [[5.554, 1.892, 6.289], [6.562, 4.452, 5.78], [10.26, 9.547, 7.726], [0.335, 1.472, 8.845], [4.855, 10.169, 7.653], [3.696, 0.195, 5.312], [9.58, 4.76, 11.703], [0.95, 10.071, 5.399], [1.467, 8.866, 12.598], [6.982, 8.707, 7.754], [5.445, 3.518, 6.583], [1.376, 7.542, 15.01], [4.615, 1.145, 11.54], [2.313, 3.588, 6.216], [0.058, 5.784, 7.992], [3.597, 7.052, 9.678], [2.203, 5.863, 12.552], [0.138, 5.9, 6.377], [1.889, 1.726, 8.448], [4.444, 7.919, 12.403], [4.656, 7.613, 8.558], [2.107, 7.086, 9.033], [1.613, 7.378, 13.397], [7.964, 3.771, 9.755], [2.177, 0.62, 5.773], [10.296, 10.442, 9.055], [7.072, 4.435, 12.146], [1.967, 0.87, 11.98], [8.786, 2.275, 11.692], [8.821, 9.131, 5.696], [3.919, 3.954, 6.125], [5.776, 3.847, 8.173], [0.394, 7.495, 6.027], [2.238, 0.575, 7.381], [6.264, 9.827, 5.513], [5.668, 10.388, 11.429], [7.304, 8.705, 6.141], [3.125, 1.782, 11.256], [0.808, 6.151, 9.359], [10.485, 6.914, 12.984], [8.86, 0.198, 9.801], [6.375, 5.805, 10.072], [3.71, 8.044, 10.961], [2.555, 4.895, 11.279], [7.601, 5.665, 6.223], [6.919, 4.729, 8.977], [8.672, 0.699, 11.342], [3.403, 7.73, 13.608], [7.612, 5.646, 7.845], [3.752, 5.562, 10.354], [9.173, 5.46, 5.776], [9.902, 0.021, 12.193], [2.057, 3.175, 7.764], [10.387, 9.056, 6.183], [0.82, 9.779, 10.147], [5.102, 0.3, 6.169], [6.725, 5.97, 11.647], [5.566, 8.991, 8.519], [1.32, 4.848, 10.205], [0.936, 10.096, 11.74], [8.359, 3.77, 11.339], [7.103, 7.134, 5.686], [5.231, 9.33, 12.588], [1.957, 2.213, 5.35], [9.644, 6.399, 11.727], [1.336, 4.87, 5.866], [5.757, 9.635, 9.998], [8.074, 6.868, 11.842], [2.988, 3.358, 11.712], [10.251, 6.93, 10.318], [2.915, 1.659, 9.672], [7.178, 0.319, 11.83], [4.85, 2.92, 17.448], [10.091, 1.619, 17.052], [8.307, 6.889, 18.98], [1.329, 7.204, 21.155], [3.154, 9.311, 16.875], [8.333, 4.368, 18.814], [8.328, 5.839, 22.631], [10.079, 4.54, 22.26], [4.831, 1.955, 21.158], [4.831, 5.836, 22.627], [10.069, 5.534, 18.549], [8.311, 1.683, 19.012], [1.309, 2.922, 17.456], [8.279, 8.158, 17.161], [6.577, 9.788, 22.257], [6.582, 4.543, 22.258], [3.059, 4.055, 16.982], [6.577, 0.246, 18.524], [6.577, 8.316, 20.865], [1.332, 4.366, 18.844], [1.328, 1.954, 21.159], [10.024, 6.82, 17.033], [1.328, 8.644, 22.68], [8.327, 0.586, 22.634], [4.841, 8.166, 17.466], [10.116, 0.18, 18.483], [10.077, 9.79, 22.258], [3.08, 3.065, 20.874], [10.079, 3.066, 20.872], [8.326, 8.645, 22.677], [4.832, 3.396, 22.684], [1.365, 9.6, 18.65], [1.361, 6.905, 18.867], [4.811, 6.915, 19.063], [3.078, 1.592, 17.007], [4.825, 0.586, 22.63], [10.079, 8.315, 20.868], [3.079, 8.317, 20.868], [4.823, 1.684, 19.014], [8.328, 7.204, 21.153], [3.068, 5.527, 18.544], [10.141, 9.339, 16.886], [4.828, 7.204, 21.153], [3.08, 4.54, 22.26], [1.351, 1.652, 19.015], [1.33, 5.835, 22.628], [10.093, 4.068, 17.009], [6.599, 5.525, 18.548], [8.257, 8.126, 15.212], [6.579, 4.074, 16.995], [1.276, 8.063, 17.031], [3.259, 6.79, 16.985], [8.33, 3.397, 22.684], [8.335, 9.676, 18.651], [10.076, 5.787, 20.672], [4.822, 4.394, 18.812], [8.329, 1.953, 21.16], [6.448, 9.37, 16.988], [1.328, 3.393, 22.688], [3.071, 0.538, 20.673], [6.47, 6.855, 17.064], [3.079, 5.789, 20.674], [10.074, 0.537, 20.675], [3.049, 0.211, 18.522], [4.828, 8.644, 22.681], [6.576, 0.538, 20.674], [8.329, 2.911, 17.433], [4.788, 9.645, 18.872], [1.326, 0.585, 22.632], [6.58, 5.788, 20.67], [6.582, 3.066, 20.871], [3.077, 9.791, 22.258], [4.045, 5.46, 14.88], [6.563, 1.632, 17.039], [8.817, 5.868, 14.833], [8.478, 10.381, 14.746], [5.519, 6.679, 12.444], [3.268, 0.006, 14.728]]}, "structure_after_r2SCAN": {"cell_angstrom": [10.5, 10.5, 28.0], "elements": "O O O O O O O O O O Si O O Si O Si O Si Si Si O O Si O Si Si O O O O O O O O O Si Si Si Si O O O O Si Si Si Si O O O O O O Si O Si Si Si O Si Si O O O Si O O O O O O O Hf O O Hf O O O Hf Hf O Hf O Hf Hf Hf Hf O Hf O O Hf O O O Hf Hf Hf O O O O O O O O O O O O Hf Hf O Hf Hf O O O Hf O O Hf O O O O O Hf O O O O O O Hf O O Hf O O O O Hf Tl O Tl Tl O Tl", "tags": "000000101001100110010111001110000001011111110011010100101011101010111111111211222211112211212122112222211112221211221211111121212122122122112222111111", "positions_angstrom": [[5.554, 1.892, 6.289], [6.562, 4.452, 5.78], [10.26, 9.547, 7.726], [0.335, 1.472, 8.845], [4.855, 10.169, 7.653], [3.696, 0.195, 5.312], [9.598, 4.677, 11.597], [0.95, 10.071, 5.399], [1.44, 8.71, 12.608], [6.982, 8.707, 7.754], [5.445, 3.518, 6.583], [1.426, 7.027, 14.976], [4.623, 1.041, 11.542], [2.313, 3.588, 6.216], [0.058, 5.784, 7.992], [3.623, 6.98, 9.662], [2.192, 5.719, 12.457], [0.138, 5.9, 6.377], [1.889, 1.726, 8.448], [4.457, 7.778, 12.413], [4.656, 7.613, 8.558], [2.131, 7.029, 9.023], [1.633, 7.146, 13.355], [7.945, 3.717, 9.712], [2.177, 0.62, 5.773], [10.296, 10.442, 9.055], [7.105, 4.344, 12.124], [1.996, 0.731, 11.978], [8.789, 2.194, 11.658], [8.821, 9.131, 5.696], [3.919, 3.954, 6.125], [5.776, 3.847, 8.173], [0.394, 7.495, 6.027], [2.238, 0.575, 7.381], [6.264, 9.827, 5.513], [5.679, 10.289, 11.458], [7.304, 8.705, 6.141], [3.131, 1.659, 11.252], [0.835, 6.096, 9.353], [10.486, 6.769, 12.967], [8.861, 0.157, 9.806], [6.389, 5.776, 10.091], [3.736, 7.928, 10.969], [2.58, 4.771, 11.193], [7.601, 5.665, 6.223], [6.919, 4.729, 8.977], [8.683, 0.606, 11.366], [3.39, 7.542, 13.576], [7.612, 5.646, 7.845], [3.777, 5.463, 10.285], [9.173, 5.46, 5.776], [9.92, -0.073, 12.194], [2.057, 3.175, 7.764], [10.387, 9.056, 6.183], [0.817, 9.735, 10.131], [5.102, 0.3, 6.169], [6.756, 5.886, 11.672], [5.566, 8.991, 8.519], [1.348, 4.748, 10.118], [0.946, 9.967, 11.744], [8.369, 3.684, 11.286], [7.103, 7.134, 5.686], [5.25, 9.195, 12.589], [1.957, 2.213, 5.35], [9.65, 6.31, 11.701], [1.336, 4.87, 5.866], [5.77, 9.586, 10.005], [8.094, 6.799, 11.836], [2.998, 3.247, 11.673], [10.292, 6.87, 10.322], [2.913, 1.59, 9.664], [7.189, 0.222, 11.851], [4.824, 1.96, 17.468], [10.058, 0.654, 17.056], [8.3, 5.877, 18.941], [1.301, 6.172, 21.154], [3.177, 8.424, 16.885], [8.307, 3.371, 18.822], [8.3, 4.807, 22.63], [10.051, 3.507, 22.259], [4.803, 0.923, 21.157], [4.803, 4.804, 22.626], [10.06, 4.552, 18.544], [8.29, 0.672, 19.005], [1.28, 1.948, 17.474], [8.249, 7.15, 17.182], [6.549, 8.756, 22.256], [6.553, 3.511, 22.257], [3.042, 3.131, 16.946], [6.56, -0.742, 18.523], [6.549, 7.284, 20.864], [1.316, 3.376, 18.85], [1.3, 0.922, 21.158], [10.088, 5.847, 17.012], [1.299, 7.612, 22.679], [8.299, -0.446, 22.634], [4.821, 7.217, 17.473], [10.055, -0.793, 18.485], [10.049, 8.758, 22.257], [3.052, 2.033, 20.873], [10.051, 2.034, 20.871], [8.298, 7.613, 22.676], [4.804, 2.364, 22.683], [1.332, 8.625, 18.616], [1.339, 5.917, 18.894], [4.757, 5.913, 19.044], [3.045, 0.674, 17.078], [4.797, -0.446, 22.629], [10.051, 7.283, 20.867], [3.051, 7.285, 20.867], [4.803, 0.678, 19.007], [8.3, 6.172, 21.152], [3.032, 4.566, 18.537], [10.048, 8.376, 16.899], [4.8, 6.172, 21.152], [3.052, 3.507, 22.259], [1.304, 0.651, 19.014], [1.301, 4.803, 22.627], [10.062, 3.108, 17.011], [6.561, 4.531, 18.544], [8.209, 6.966, 15.234], [6.549, 3.11, 16.996], [1.264, 7.182, 17.057], [3.17, 5.885, 16.981], [8.302, 2.364, 22.684], [8.29, 8.664, 18.688], [10.048, 4.755, 20.671], [4.784, 3.398, 18.826], [8.301, 0.921, 21.159], [6.446, 8.398, 16.969], [1.3, 2.361, 22.686], [3.043, -0.494, 20.672], [6.415, 5.879, 17.087], [3.051, 4.756, 20.673], [10.046, -0.495, 20.674], [3.04, -0.76, 18.541], [4.8, 7.612, 22.68], [6.548, -0.494, 20.673], [8.301, 1.934, 17.448], [4.786, 8.644, 18.893], [1.298, -0.447, 22.631], [6.552, 4.756, 20.669], [6.553, 2.034, 20.87], [3.049, 8.759, 22.257], [3.79, 4.784, 14.839], [6.543, 0.664, 17.049], [9.317, 4.948, 14.744], [8.396, 9.14, 14.56], [5.537, 6.555, 12.466], [3.167, -0.612, 14.815]]}, "run_times": ["melt and quench of 2 cells with the learned potential PET-MAD, 64 runs (150 atoms): 1,851 to 4,333 s each on 4 vCPUs (AMD EPYC, Intel Xeon).", "r²SCAN relaxation, 127 runs (150 atoms): 107 to 1,980 s each on 16 vCPUs (AMD EPYC, Intel Xeon).", "HSE06 single point, 4 runs (150 atoms): 478 to 861 s each on 16 vCPUs (AMD EPYC, Intel Xeon)."]}